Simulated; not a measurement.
{"formula": "Sc5Si2Te", "space_group": "I4/mcm", "property": "surface energy and work function", "of": {"face": "(1 1 0)", "termination": "half a plane of Sc2Te2, with 2 Sc at 0.87 Å beneath it as cut"}, "method": {"name": "r²SCAN on a slab", "program": "dft", "known_error": "In our r²SCAN tests on four faces of Fe and Ni, work functions were 0.25 to 1.0 eV too low, and Fe's mean surface energy matched measurement; other magnets' are untested."}, "notes": ["The slab was started in the crystal's magnetic order, and no other was tried at the face.", "The surface stress is rough: in our test on one face of a metal, it went from 0.8 to 1.9 N/m with the mesh and the thickness.", "The moments are sizes, for each element's outermost atoms, however deep those lie. Each is within a sphere whose radius is about 0.4 of its atom's shortest bond, so a change in that bond at the face changes the value by that alone.", "The cut leaves half of one plane on each side, and a face that ends in a whole plane can have very different values.", "The slab is bare and stoichiometric. A learned potential (PET-OMat) chose its cut and starting positions, from which r²SCAN relaxed it. A reconstruction may have been missed, and no other thickness was tried.", "The values leave out spin–orbit coupling.", "The remaining notes are on the crystal's structure and ground state.", "r²SCAN can give a metal moments that are too large, or that the real one lacks, and can choose the wrong order."], "values": {"surface_energy_J_per_m2": 1.31, "work_function_eV": 3.2, "tensile_surface_stress_averaged_over_directions_N_per_m": 1.3, "outer_atoms_move_out_from_slab_middle_A": {"Te": 0.03, "Sc": -0.12}, "moment_within_spheres_of_topmost_atoms_μB": {"Sc": 0.54}, "their_moment_within_spheres_in_the_crystal_μB": {"Sc": 0.46}}, "structure": {"cell": {"a": 7.129, "c": 13.013}, "sites": [["Sc", "4c", 0, 0, 0], ["Sc", "16l", 0.1642, 0.6642, 0.1405], ["Si", "8h", 0.3683, 0.8683, 0], ["Te", "4a", 0, 0, 0.25]], "relaxed_in": "r²SCAN", "starting_structure": "a calculated one from the Alexandria database", "slab": {"atoms": 48, "thickness_A": 15.1, "surface_cell": {"a": 8.23, "b": 8.23, "gamma": 104.5}}}, "ground_state": {"method": "r²SCAN", "program": "dft", "energy_above_hull_meV_per_atom": 46, "magnetic_order": "ferromagnetic"}, "notes_on_the_results": {"notes": ["The cut breaks 15.2 Sc–Sc (3.23 to 3.33 Å), 15.2 Sc–Te (3.02 to 3.25 Å) and 12.2 Sc–Si (2.75 to 2.79 Å) bonds per nm², for the two new faces together.", "Another cut of this face gives 1.32 J/m², as the mean of its two sides."]}, "run_times": {"this_property": ["The learned potential PET-OMat, first guess at the structure, which DFT may not use (16 atoms): 9 s on 4 vCPUs (Intel Xeon).", "The learned potential PET-OMat, screening and relaxations of candidate slabs, 3 runs (at most 96 atoms): from 54 s (1 face) to 2.6 min (13 faces) on 16 vCPUs (Intel Xeon), summing to 4.5 min.", "r²SCAN relaxation in a fixed cell, 6 runs (spin-polarised, cell with vacuum): from 68 s (32 atoms, 36 k-points, 5 steps) to 14 min (64 atoms, 15 k-points, 6 steps) on 16 vCPUs, summing to 34 min.", "r²SCAN single point, 11 runs (spin-polarised): from 73 s (16 atoms, 637 k-points) to 9.1 min (64 atoms, 35 k-points, cell with vacuum) on 16 vCPUs (AMD EPYC), summing to 45 min.", "Together these used 22 vCPU-hours.", "These runs were for 6 cuts of its faces together."]}}